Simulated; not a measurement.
{"formula": "Ba2LaNbO6", "space_group": "R-3", "property": "refractive index and optical absorption", "method": {"name": "r²SCAN by independent particles, moved to HSE06's gap, without excitons, local fields, phonons or spin–orbit coupling", "program": "dft", "known_error": "In our tests on 54 crystals with direct gaps over 1.2 eV, it missed the refractive index measured below the gap by 3% on average, while Abbe numbers were about a quarter too high, and absorption near the edge was often only half the measured."}, "notes": ["r²SCAN misplaces the f levels of La, so the transitions from or to them are unreliable.", "The onsets share the error of HSE06's gap. In our tests on 35 oxides of early transition metals to which it gave over 4 eV, HSE06's gap was always wider than the measured one, mostly an edge of absorption, by 1.0 eV on average.", "Coordinates of k are in the reciprocal axes of the conventional cell.", "The remaining notes are on the crystal's structure and ground state.", "In a wide-gap oxide of Ti, V, Nb, Ta, Mo or W, the gap in r²SCAN is typically 0 to 15% below the measured edge of absorption, by our tests."], "values": {"refractive_index_at_long_wavelengths": 2.06, "electronic_permittivity": 4.24, "refractive_index_at_589_nm": 2.11, "refractive_index_at_589_nm_by_polarisation": {"across c": 2.12, "along c": 2.09}, "birefringence_at_long_wavelengths": 0.024, "birefringence_at_589_nm": 0.026, "abbe_number": 31, "onset_of_direct_absorption_at_1_per_μm_eV": 4.88, "onset_above_band_gap_eV": 0.2, "onset_of_direct_absorption_at_10_per_μm_eV": 5.44, "direct_absorption_at_589_nm_per_μm": 0, "efficiency_of_an_ideal_solar_cell_0.5_μm_thick_by_direct_absorption_percent": 0.0}, "structure": {"cell": {"a": 6.159, "c": 14.791}, "sites": [["Ba", "6c", 0, 0, 0.2526], ["La", "3a", 0, 0, 0], ["Nb", "3b", 0, 0, 0.5], ["O", "18f", 0.034, 0.456, 0.2446]], "relaxed_in": "r²SCAN", "starting_structure": "a guess, made by putting other elements into another crystal's structure, and relaxing or resizing it with learned potentials"}, "ground_state": {"method": "r²SCAN", "program": "dft", "energy_above_hull_meV_per_atom": 0, "magnetic_order": "none"}, "notes_on_the_results": {"notes": ["Every transition is moved up by 0.98 eV, which makes the least direct gap 4.71 eV, as in HSE06. The band gap in HSE06 is 4.68 eV, and without phonons nothing is absorbed between the two.", "The transition across r²SCAN's least direct gap, at the zone-boundary point k = (0, 0.5, 1), is forbidden or nearly so: its Kane energy 2|p|²/m is under 0.01 eV. The first transition at that point whose mean Kane energy is 1 eV or more lies 1.29 eV higher.", "The polarisations' onsets lie close together: their spread, from where one reaches 1 per μm to where all do, is 0.01 eV.", "Up to 12 eV, the mean ε₂, smoothed by 0.1 eV, has peaks of 7.5 at 6.1 eV, 5.1 at 8.9 eV and 4.8 at 9.7 eV."]}, "run_times": {"this_property": ["HSE06 single point with band energies (10 atoms, 3×3×3 k-mesh, bands at 4 k-points): 9 s on 16 vCPUs (AMD EPYC).", "r²SCAN single point with independent-particle optics (10 atoms, 5×5×5 k-mesh, 101 bands, k·p interpolation between the k-points): 31 s on 4 vCPUs (AMD EPYC).", "r²SCAN single point with independent-particle optics (10 atoms, 5×5×5 k-mesh, 1 k-point for the optics, 46 empty bands): 11 s on 4 vCPUs (AMD EPYC).", "Together these used 5.2 vCPU-minutes."]}}